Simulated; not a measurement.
{"formula": "EuHg", "space_group": "Pm-3m", "property": "surface energy and work function", "of": {"face": "(1 1 0)", "termination": "EuHg, with EuHg at 2.75 Å beneath it as cut"}, "method": {"name": "r²SCAN on a slab", "program": "dft", "known_error": "In our r²SCAN tests on four faces of Fe and Ni, work functions were 0.25 to 1.0 eV too low, and Fe's mean surface energy matched measurement; other magnets' are untested."}, "notes": ["The slab was started in the crystal's magnetic order, and no other was tried at the face.", "The surface stress is rough: in our test on one face of a metal, it went from 0.8 to 1.9 N/m with the mesh and the thickness.", "The moments are sizes, for each element's outermost atoms, however deep those lie. Each is within a sphere whose radius is about 0.4 of its atom's shortest bond, so a change in that bond at the face changes the value by that alone.", "The cut breaks 19.1 Eu–Hg (3.34 Å) and 9.6 Eu–Eu (3.88 Å) bonds per nm², for the two new faces together.", "The slab is bare and stoichiometric. A learned potential (PET-OMat) chose its cut and starting positions, from which r²SCAN relaxed it. A reconstruction may have been missed, and no other thickness was tried.", "The values leave out spin–orbit coupling.", "The remaining notes are on the crystal's structure and ground state.", "r²SCAN puts Eu's filled 4f levels too high, which narrows the gap of a compound of divalent Eu or closes it, and its volume can be 5% too small.", "r²SCAN can choose the wrong magnetic order in a metal."], "caution": "The crystal's structure or ground state is in some doubt; see the notes after the results.", "values": {"surface_energy_J_per_m2": 0.69, "work_function_eV": 2.96, "tensile_surface_stress_averaged_over_directions_N_per_m": 0.3, "outer_atoms_move_out_from_slab_middle_A": {"Eu": 0.0, "Hg": -0.14}, "moment_within_spheres_of_topmost_atoms_μB": {"Eu": 7.0}, "their_moment_within_spheres_in_the_crystal_μB": {"Eu": 6.94}}, "structure": {"cell": {"a": 3.859}, "sites": [["Eu", "1a", 0, 0, 0], ["Hg", "1b", 0.5, 0.5, 0.5]], "relaxed_in": "r²SCAN", "starting_structure": "a measured one from the Crystallography Open Database", "slab": {"atoms": 12, "thickness_A": 16.5, "surface_cell": {"a": 3.81, "b": 5.49, "gamma": 90.0}}}, "ground_state": {"method": "r²SCAN", "program": "dft", "energy_above_hull_meV_per_atom": 0, "magnetic_order": "antiferromagnetic"}, "notes_on_the_results": {"notes": ["The remaining notes are on the crystal's structure and ground state.", "In its magnetic order, a distortion strains the crystal by up to 1.2%, which is averaged out in the structure that is given.", "Spin–orbit coupling takes the ground state's density of states at the Fermi level from 0.69 to 0.82 per eV per atom."]}, "run_times": {"this_property": ["The learned potential PET-OMat, first guess at the structure, which DFT may not use (4 atoms): 7 s on 4 vCPUs (AMD EPYC).", "The learned potential PET-OMat, screening and relaxations of candidate slabs, 3 runs (at most 96 atoms): from 29 s (1 face) to 61 s (8 faces) on 16 vCPUs (AMD EPYC), summing to 2.0 min.", "r²SCAN relaxation in a fixed cell, 5 runs (spin-polarised, cell with vacuum): from 23 s (12 atoms, 49 k-points, 3 steps) to 4.7 min (24 atoms, 28 k-points, 4 steps) on 16 vCPUs (Intel Xeon), summing to 11 min.", "r²SCAN single point, 6 runs (spin-polarised): from 23 s (8 atoms, 850 k-points) to 5.0 min (24 atoms, 50 k-points, cell with vacuum) on 16 vCPUs (Intel Xeon), summing to 13 min.", "r²SCAN single point, 3 runs (4 atoms, spin-polarised): from 37 s (1,700 k-points) to 2.5 min (1,800 k-points) on 4 vCPUs (Intel Xeon), summing to 4.8 min.", "Together these used 7.1 vCPU-hours.", "These runs were for 5 cuts of its faces together."]}}